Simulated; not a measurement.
{"formula": "WS2", "space_group": "P-6m2", "property": "point defect", "of": {"defect": "Cl on S's site", "site": ["S", "2h", "1/3", "2/3", 0.0809]}, "method": {"name": "r²SCAN+rVV10 supercell at one k-point, searched from several starting structures in PBEsol, corrected for its size, and set against HSE06's band edges", "program": "VASP 6.6.1, with our DFT code for the band edges and the permittivity, and pydefect 0.10.1 for the correction"}, "notes": ["Charges from +1 to −1 were calculated, in a supercell of 81 atoms whose images lie 9.5 Å apart. There, at one mean-value k-point, away from Γ, VASP relaxed 13 defect structures with PBEsol, and then, with r²SCAN+rVV10, the best at each charge that the defect held. A relaxation stops, often at its first step in the second functional, once it is predicted to gain under 4 meV more in the first or 8 meV in the second, and that gain is counted. One that runs out of steps may have up to 50 meV left. The size correction (after Kumagai and Oba) uses a static permittivity of 4.8 to 12.9 by axis. Of three sites it is on the one that is lowest at a charge of +1, by 0.08 and 0.09 eV in PBEsol. Its other charges were started only there, and on another site its levels may differ.", "Cl₂ is taken as no richer than at 1000 K and 1 bar, and all else is at 0 K.", "The remaining notes are on the crystal's structure and ground state.", "The gap in r²SCAN+rVV10 is typically 20 to 30% too narrow, by our tests."], "caution": "Some of these results are doubtful; see the notes after them.", "values": {"host_band_gap_eV": 1.68, "stable_charges": [1, 0, -1], "transition_levels": [{"charges": "+1/0", "above_valence_band_eV": 1.16, "below_conduction_band_eV": 0.52}, {"charges": "0/-1", "above_valence_band_eV": 1.58, "below_conduction_band_eV": 0.11}], "formation_energy_with_fermi_level_at_valence_band_top_eV": {"+1": 0.45, "0": 1.6, "-1": 3.18}, "formation_energy_with_fermi_level_in_mid_gap_eV": 1.29, "growth_for_these_energies": {"favours_the_defect": "most", "chemical_potentials_from_elements_at_0_K_eV": {"Cl": -1.43, "S": -1.36}, "in_equilibrium_with": ["solid WCl₂ from the Materials Project"]}, "unpaired_electrons": {"+1": 0, "0": 1, "-1": null}, "capture_of_a_carrier": {"charge_before": 0, "captures": "hole", "zero_phonon_line_eV": 1.16, "relaxation_energy_eV": 0.34, "mean_phonon_energy_meV": 24, "huang_rhys_factor": 14.2, "classical_barrier_to_nonradiative_capture_eV": 0.5, "emission_peak_if_radiative_eV": 0.82, "emission_width_at_300_K_eV": 0.32}}, "structure": {"cell": {"a": 3.169, "c": 19.319}, "sites": [["W", "1a", 0, 0, 0], ["W", "2h", "1/3", "2/3", 0.3233], ["S", "2g", 0, 0, 0.2424], ["S", "2g", 0, 0, 0.4042], ["S", "2h", "1/3", "2/3", 0.0809]], "relaxed_in": "r²SCAN+rVV10", "starting_structure": "a calculated one from the Alexandria database"}, "ground_state": {"method": "r²SCAN+rVV10", "program": "our DFT code", "energy_above_hull_meV_per_atom": 8, "magnetic_order": "none"}, "notes_on_the_results": {"notes": ["Aligned by the mean electrostatic potential, HSE06's valence-band top lies 0.23 eV below r²SCAN+rVV10's, and its conduction-band bottom 0.21 eV above r²SCAN+rVV10's, whose gap is 1.24 eV with the supercell's settings. These values leave out spin–orbit coupling, which narrows the ground state's gap by 0.07 eV. Unless it is said below, a deep level stays put while those edges move, so its depth changes by that edge's shift.", "At a charge of +1, it has 3 W at 2.45 Å, where S had 3 W at 2.41 Å. At a charge of 0, with one unpaired electron and 64% of the atoms' spin on one W, it has 3 W at 2.47 to 2.80 Å, where S had 3 W at 2.41 Å, and lies 0.3 Å off the site. At a charge of −1, it has 2 W at 2.49 Å and 2 S at 2.95 Å, where S had 3 W at 2.41 Å (of which 1 W is now 3.04 Å away), and lies 0.5 Å off the site.", "At a charge of 0 the defect can capture a hole from the valence-band top, which frees 1.16 eV. The atoms then move, by 2.5 amu^½ Å in mass-weighted distance, and give 0.34 eV to phonons, so the emission peaks at 0.82 eV. By the forces that set off that motion, the phonons' mean energy is 24 meV, and so the Huang–Rhys factor is 14. That makes the band 0.21 eV wide at half its height in the cold, and 0.32 eV at 300 K. The two states' parabolas cross 0.50 eV up, which is the classical barrier to capture without light. Any error in HSE06's gap passes into these energies. Stiff modes rule the phonons' mean energy, so the Huang–Rhys factor is a lower bound. In our tests in GaN, this method's emission peaks were 0.15 to 0.9 eV too low.", "The spin isn't settled, since with two unpaired electrons the charge of −1 lies only about 0.08 eV higher than with none.", "The level (0/−1) lies inside r²SCAN's own conduction band, and would leave the gap if it moved with that edge to HSE06's. The level (0/−1) lies so near the conduction-band bottom that the charge −1 may not be stable. Each charge's spin was chosen at a k-point that splits degenerate levels, and in PBEsol unless another came close there, so a higher one may be the true one. Only the nearest neighbours are listed, so longer bonds may be left out.", "The remaining notes are on the crystal's structure and ground state.", "The crystal lies 8 meV per atom above another structure of this formula, a measured one (COD 9012191) in space group P6_3/mmc."], "on_the_method": {"known_error": "Twenty donors' levels were 0.15 eV from measured ones on average, but the seven deeper than 0.1 eV were 0.4 off and the worst 1.4; formation energies were 0.5 eV off for Schottky and Frenkel pairs, nearly all in halides, and a like calculation of neutral oxygen vacancies was 0.8 eV off."}}, "run_times": {"this_property": ["Our DFT code, r²SCAN single point, 2 runs (9 atoms): 6 s (98 k-points) and 12 s (288 k-points) on 4 vCPUs (AMD EPYC).", "Our DFT code, r²SCAN single point with band energies, 3 runs (9 atoms, 98 k-points): from 6 s (bands at 8 k-points) to 14 s (bands at 67 k-points) on 4 vCPUs (AMD EPYC), summing to 29 s.", "Our DFT code, HSE06 single point with band energies (9 atoms, 162 k-points, bands at 2 k-points): 59 s on 16 vCPUs (Intel Xeon).", "Our DFT code, r²SCAN single point with band energies (9 atoms, 162 k-points, bands at 4 k-points): 9 s on 4 vCPUs (Intel Xeon).", "Our DFT code, r²SCAN DFPT Γ-point phonons, permittivity and Born charges with their ground state (9 atoms, 162 k-points, further k-points of its own for the field's response): 32 s on 16 vCPUs (Intel Xeon).", "pydefect, finite-size charge corrections, 21 runs: 2 to 5 s each on 4 vCPUs (Intel Xeon), summing to 50 s.", "Its runs, timed or not, include those on the perfect crystal, and any on an element, but not those behind its hull of competing phases."]}}